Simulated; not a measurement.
{"formula": "AuAsTe4", "space_group": "C2/m", "property": "Bader charges", "method": {"name": "r²SCAN+rVV10, with Bader's analysis of the density", "program": "our DFT code", "known_error": "In our tests on over 100 crystals, our DFT code's and VASP's mean charges of an element differed by 0.01 e in the median, and by about 0.3 e at most, in perchlorates, where our DFT code's match a calculation with all the electrons."}, "notes": ["A Bader charge is not an oxidation state: in a salt it's usually smaller, and in an alloy it also counts how the atoms share the space.", "Our own script averages the atoms' charges, and gives any maximum of the density on a bond between two like atoms of a non-metal or metalloid to those atoms.", "Electrons between the atoms, as in an electride, count as an atom's unless the density has a maximum there.", "The values leave out spin–orbit coupling."], "structure": {"cell": {"a": 12.725, "b": 4.216, "c": 7.134, "beta": 123.71}, "sites": [["Au", "2a", 0, 0, 0], ["As", "2d", 0, 0.5, 0.5], ["Te", "4i", 0.1483, 0, 0.4748], ["Te", "4i", 0.352, 0, 0.013]], "relaxed_in": "r²SCAN+rVV10", "starting_structure": "a calculated one from the Alexandria database"}, "values": {"mean_charges_e": {"Au": -0.28, "As": 0.03, "Te": 0.06}, "mean_basin_volumes_Å3": {"Au": 22.7, "As": 21.3, "Te": 28.8}}, "ground_state": {"method": "r²SCAN+rVV10", "program": "our DFT code", "energy_above_hull_meV_per_atom": 46, "magnetic_order": "none"}, "run_times": {"this_property": ["Our DFT code, r²SCAN+rVV10 single point with Bader charges (6 atoms, 576 k-points): 13 s on 16 vCPUs (AMD EPYC)."]}}